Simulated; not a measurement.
{"material": "amorphous HfO₂ on AlGaAs₂", "family": "amorphous insulators on silicon, germanium and other cubic channels", "design": {"channel": "AlGaAs2", "host": "Hf", "guest": null, "share": 0.3, "nitrogen": 0}, "what": "one periodic stack of amorphous HfO₂ and AlGaAs₂(001), with two interfaces", "formula": "Al24Ga24Hf42As40O96", "method": "A stack is periodic, with two abrupt interfaces on AlGaAs₂(001), and has no native oxide, interlayer, hydrogen or fixed charge. Both of the channel's faces end in Al and Ga. The insulator has just enough extra anions to take the electrons of the faces' cut bonds. The channel is an unstrained, ordered cell of eight atoms, and not a random alloy. The insulator was melted and quenched between the faces by the learned potential PET-MAD, with every mass set to 25 u, under restraints that keep the channel whole, its back bonds free of anions, the anions apart and the film unpolarised. Then r²SCAN relaxed it for up to about eight steps at one k-point, with the channel's inner planes held, and lined up the two sides by the potentials at their atoms. The insulator's edges are medians over 6 cells of the glass alone, which PET-MAD quenched and r²SCAN relaxed. They are from PBE0 with 1/ε∞ of exact exchange, in one snapshot of PET-MAD's zero-point and 300 K vibrations. The channel's edges are HSE06's at r²SCAN's lattice, with the valence edge raised as spin–orbit coupling raises r²SCAN's. The code is our DFT code, but for the channel's lattice and spin–orbit shift and the glass's ε∞, which are VASP's.", "check_against_measurements": {"summary": "This method failed its check, against internal photoemission from one group on 12 channels and photoemission from seven groups on silicon. Between channels, a change in the insulator's conduction edge over the channel's valence edge was 0.68 eV off (root mean square), where 0.5 was allowed and predicting no change gives 0.70. A change of insulator was 0.69 eV off for electrons, against 0.64, and 0.87 for holes, against 0.92. Without silica, both were about twice as far off as predicting no change. Against internal photoemission, the conduction edges of insulators other than silica lay 0.5 eV too low on silicon, on average, and 0.5 eV too high on germanium. Barriers for holes were 0.7 eV too high on average, and Al₂O₃'s and HfO₂'s on silicon 0.9 to 2.3 eV too high. Nine of the alloy channels weren't compared, SiGe among them. The channel's gap, which the barrier for electrons subtracts, is unchecked, as are the density, the permittivity and the bonds.", "properties": {}}, "caveats": ["The potential feels no long-range field, and it sets where the ions near the interface end up, and so the interface's dipole. Melting eight pairs again in r²SCAN moved their mean barriers by up to 0.7 eV, and the standard errors leave that out.", "A stack has a gap if r²SCAN gives it over 0.3 eV at its one k-point. The others are averaged in, and the mean is unsound if they are the majority.", "By our own rule, a cell is partly crystallised if its cations' strongest Bragg peak is over half a perfect crystal's. Glassy ones have 0.15 to 0.4 of it, and some lie between.", "The hybrid's gaps of these glasses can miss those of real films by about 2 eV either way. Silica's is 9.9 eV against a measured 8.9 (Afanas'ev and Stesmans, 2000)."], "this_stack": {"electron_barrier_ev": 1.558, "hole_barrier_ev": 2.939, "r2scan_gap_at_one_k_point_ev": 1.914}, "mean_of_all_stacks": {"electron_barrier_ev": 1.353, "hole_barrier_ev": 3.142, "percent_with_a_gap": 100.0}, "partly_crystallised": false, "strongest_bragg_peak_of_the_cations": 0.31, "mean_atom_of_the_channel_faces": {"bonds_to_insulator_anions": 2.0, "bonds_to_insulator_cations": 0.062, "bonds_along_the_face": 0.0, "share_with_under_four_bonds": 0.062}, "largest_force_left_ev_angstrom": 0.071, "quench_ps": 13.8, "structure_from_learned_potential": {"lattice_angstrom": [[11.347, 0.0, 0.0], [0.0, 11.347, 0.0], [0.0, 0.0, 30.179]], "sites_fractional": [["Al", 0.0256, 0.0221, 0.4697], ["Ga", 0.2223, 0.2472, 0.4782], ["Al", 0.023, 0.5406, 0.4812], ["Ga", 0.2341, 0.7399, 0.47], ["Al", 0.5276, 0.0506, 0.4696], ["Ga", 0.7475, 0.235, 0.4626], ["Al", 0.5397, 0.5185, 0.4694], ["Ga", 0.7435, 0.7492, 0.4605], ["As", 0.1159, 0.3859, 0.4298], ["As", 0.3698, 0.1414, 0.4272], ["As", 0.1286, 0.8789, 0.4228], ["As", 0.3802, 0.6235, 0.4278], ["As", 0.6287, 0.3743, 0.4203], ["As", 0.8816, 0.1156, 0.4201], ["As", 0.6175, 0.8893, 0.4231], ["As", 0.8878, 0.6276, 0.424], ["Al", 0.002, 0.2545, 0.3777], ["Ga", 0.2552, 0.0052, 0.3775], ["Al", 0.0044, 0.754, 0.3758], ["Ga", 0.2509, 0.4984, 0.3796], ["Al", 0.4977, 0.2529, 0.3762], ["Ga", 0.7511, 0.9983, 0.3745], ["Al", 0.4977, 0.7517, 0.3776], ["Ga", 0.756, 0.5025, 0.3765], ["As", 0.1246, 0.125, 0.329], ["As", 0.3754, 0.375, 0.329], ["As", 0.1246, 0.625, 0.329], ["As", 0.3754, 0.875, 0.329], ["As", 0.6246, 0.125, 0.329], ["As", 0.8754, 0.375, 0.329], ["As", 0.6246, 0.625, 0.329], ["As", 0.8754, 0.875, 0.329], ["Al", 0.0, 0.0, 0.282], ["Ga", 0.25, 0.25, 0.282], ["Al", 0.0, 0.5, 0.282], ["Ga", 0.25, 0.75, 0.282], ["Al", 0.5, 0.0, 0.282], ["Ga", 0.75, 0.25, 0.282], ["Al", 0.5, 0.5, 0.282], ["Ga", 0.75, 0.75, 0.282], ["As", 0.1246, 0.375, 0.235], ["As", 0.3754, 0.125, 0.235], ["As", 0.1246, 0.875, 0.235], ["As", 0.3754, 0.625, 0.235], ["As", 0.6246, 0.375, 0.235], ["As", 0.8754, 0.125, 0.235], ["As", 0.6246, 0.875, 0.235], ["As", 0.8754, 0.625, 0.235], ["Al", 0.0, 0.25, 0.188], ["Ga", 0.25, 0.0, 0.188], ["Al", 0.0, 0.75, 0.188], ["Ga", 0.25, 0.5, 0.188], ["Al", 0.5, 0.25, 0.188], ["Ga", 0.75, 0.0, 0.188], ["Al", 0.5, 0.75, 0.188], ["Ga", 0.75, 0.5, 0.188], ["As", 0.1246, 0.125, 0.141], ["As", 0.3754, 0.375, 0.141], ["As", 0.1246, 0.625, 0.141], ["As", 0.3754, 0.875, 0.141], ["As", 0.6246, 0.125, 0.141], ["As", 0.8754, 0.375, 0.141], ["As", 0.6246, 0.625, 0.141], ["As", 0.8754, 0.875, 0.141], ["Al", 0.9982, 0.9992, 0.0888], ["Ga", 0.2544, 0.2409, 0.0974], ["Al", 0.0054, 0.4963, 0.0957], ["Ga", 0.2507, 0.744, 0.0912], ["Al", 0.4998, 0.9996, 0.0964], ["Ga", 0.7501, 0.2454, 0.0924], ["Al", 0.4976, 0.5035, 0.0909], ["Ga", 0.7472, 0.7533, 0.0949], ["As", 0.1208, 0.3578, 0.0511], ["As", 0.3939, 0.1391, 0.054], ["As", 0.1296, 0.8689, 0.0421], ["As", 0.3715, 0.6184, 0.0379], ["As", 0.6232, 0.3719, 0.0437], ["As", 0.8598, 0.1249, 0.0372], ["As", 0.616, 0.8705, 0.0486], ["As", 0.8822, 0.6291, 0.0508], ["Al", 0.984, 0.2713, 0.9958], ["Ga", 0.2935, 0.9884, 0.012], ["Al", 0.99, 0.7446, 0.9962], ["Ga", 0.2578, 0.4517, 0.9998], ["Al", 0.5076, 0.276, 0.9831], ["Ga", 0.686, 0.0233, 0.9973], ["Al", 0.4895, 0.7711, 0.9936], ["Ga", 0.7935, 0.4678, 0.0122], ["Hf", 0.0766, 0.6511, 0.6933], ["O", 0.7575, 0.8011, 0.8714], ["O", 0.2388, 0.3148, 0.87], ["O", 0.0297, 0.2451, 0.5671], ["O", 0.6487, 0.6233, 0.4803], ["Hf", 0.8963, 0.5913, 0.6001], ["O", 0.0059, 0.645, 0.9514], ["O", 0.579, 0.2986, 0.8142], ["Hf", 0.6656, 0.8459, 0.6429], ["O", 0.3849, 0.7372, 0.8382], ["Hf", 0.7716, 0.6542, 0.8263], ["O", 0.1626, 0.0653, 0.774], ["Hf", 0.3395, 0.6677, 0.7786], ["O", 0.8167, 0.9457, 0.6317], ["O", 0.0983, 0.0992, 0.8589], ["O", 0.751, 0.4987, 0.7882], ["O", 0.7557, 0.4002, 0.866], ["O", 0.282, 0.0774, 0.9605], ["O", 0.9869, 0.4766, 0.5332], ["O", 0.1928, 0.3308, 0.623], ["Hf", 0.6482, 0.6464, 0.5487], ["O", 0.5655, 0.9322, 0.5966], ["Hf", 0.5302, 0.5461, 0.6705], ["Hf", 0.8754, 0.3701, 0.8192], ["O", 0.7717, 0.7768, 0.5205], ["O", 0.9102, 0.2325, 0.7056], ["O", 0.4074, 0.8965, 0.9776], ["O", 0.4813, 0.0121, 0.523], ["O", 0.4532, 0.1556, 0.7332], ["O", 0.9223, 0.7237, 0.7919], ["O", 0.5529, 0.7, 0.9499], ["O", 0.5456, 0.1231, 0.9773], ["O", 0.6655, 0.9596, 0.9419], ["O", 0.0027, 0.806, 0.7137], ["O", 0.5818, 0.5611, 0.6061], ["Hf", 0.864, 0.881, 0.5647], ["O", 0.4139, 0.502, 0.8097], ["O", 0.5578, 0.3982, 0.7212], ["Hf", 0.9617, 0.1412, 0.7608], ["O", 0.505, 0.7369, 0.5435], ["O", 0.7541, 0.7328, 0.5997], ["O", 0.6325, 0.1355, 0.6374], ["O", 0.8232, 0.206, 0.7968], ["O", 0.9261, 0.6267, 0.6612], ["O", 0.0481, 0.9165, 0.5969], ["O", 0.2655, 0.8175, 0.5248], ["Hf", 0.2912, 0.4791, 0.8582], ["O", 0.8943, 0.9794, 0.8916], ["O", 0.3099, 0.8333, 0.6071], ["O", 0.1721, 0.7707, 0.7965], ["O", 0.7177, 0.8952, 0.7081], ["Hf", 0.5738, 0.4656, 0.7831], ["O", 0.1571, 0.4171, 0.9494], ["O", 0.0332, 0.2756, 0.7931], ["O", 0.2515, 0.3186, 0.5356], ["O", 0.9055, 0.8453, 0.9679], ["O", 0.2724, 0.2745, 0.7775], ["Hf", 0.0623, 0.9381, 0.6652], ["O", 0.097, 0.4793, 0.7065], ["O", 0.0678, 0.1071, 0.6378], ["O", 0.9783, 0.4283, 0.6139], ["O", 0.2082, 0.5415, 0.7956], ["Hf", 0.24, 0.2354, 0.9344], ["O", 0.7659, 0.4909, 0.5691], ["O", 0.1259, 0.1203, 0.4958], ["O", 0.6243, 0.9877, 0.8105], ["O", 0.4778, 0.2373, 0.5705], ["O", 0.9058, 0.3979, 0.9741], ["Hf", 0.3286, 0.7983, 0.6719], ["Hf", 0.534, 0.2329, 0.6809], ["Hf", 0.2638, 0.1577, 0.8306], ["O", 0.127, 0.6442, 0.4986], ["Hf", 0.8652, 0.8589, 0.7499], ["O", 0.3889, 0.5535, 0.9022], ["O", 0.5044, 0.6187, 0.7459], ["O", 0.3542, 0.1495, 0.8926], ["Hf", 0.1346, 0.3912, 0.7613], ["O", 0.9785, 0.7201, 0.5691], ["O", 0.2569, 0.0741, 0.5746], ["Hf", 0.9126, 0.7958, 0.9057], ["Hf", 0.796, 0.1122, 0.6691], ["O", 0.9095, 0.6138, 0.8714], ["O", 0.5056, 0.376, 0.6402], ["O", 0.5718, 0.1078, 0.8826], ["O", 0.9819, 0.9648, 0.5214], ["O", 0.9959, 0.4905, 0.7958], ["O", 0.3923, 0.6366, 0.6601], ["O", 0.9712, 0.3354, 0.8794], ["O", 0.6322, 0.1471, 0.4918], ["Hf", 0.4393, 0.9188, 0.8245], ["Hf", 0.2709, 0.1345, 0.7222], ["O", 0.2252, 0.9677, 0.6909], ["O", 0.2744, 0.9629, 0.8432], ["Hf", 0.9611, 0.1532, 0.8943], ["Hf", 0.5851, 0.1429, 0.7806], ["Hf", 0.3197, 0.2222, 0.5969], ["O", 0.5314, 0.4799, 0.5254], ["O", 0.4205, 0.0926, 0.8073], ["Hf", 0.1127, 0.9249, 0.8213], ["O", 0.3634, 0.1797, 0.6603], ["Hf", 0.0611, 0.645, 0.8238], ["Hf", 0.5791, 0.3907, 0.5782], ["O", 0.7819, 0.1655, 0.8937], ["O", 0.1357, 0.5549, 0.8765], ["Hf", 0.4579, 0.0294, 0.9292], ["O", 0.0547, 0.8064, 0.8673], ["O", 0.9284, 0.0126, 0.7076], ["O", 0.6987, 0.2668, 0.5669], ["O", 0.767, 0.0214, 0.5521], ["Hf", 0.0136, 0.4887, 0.9191], ["O", 0.7134, 0.7681, 0.7782], ["O", 0.1855, 0.5803, 0.5869], ["O", 0.4304, 0.8355, 0.7643], ["O", 0.6437, 0.6852, 0.6803], ["O", 0.8616, 0.2256, 0.6254], ["Hf", 0.1331, 0.4214, 0.5695], ["Hf", 0.71, 0.9868, 0.8802], ["Hf", 0.0262, 0.2766, 0.6534], ["O", 0.053, 0.1951, 0.9502], ["Hf", 0.0854, 0.0769, 0.5641], ["Hf", 0.4997, 0.6835, 0.8885], ["O", 0.2462, 0.698, 0.7207], ["Hf", 0.644, 0.2777, 0.8829], ["O", 0.1382, 0.2452, 0.7099], ["O", 0.3543, 0.3218, 0.9751], ["O", 0.9431, 0.9732, 0.7922], ["O", 0.4963, 0.8593, 0.6789], ["Hf", 0.8668, 0.3287, 0.5617], ["Hf", 0.6178, 0.099, 0.5633], ["Hf", 0.4196, 0.8759, 0.5578], ["O", 0.853, 0.3006, 0.4994], ["O", 0.5737, 0.3369, 0.936], ["O", 0.6079, 0.6079, 0.8451], ["O", 0.14, 0.7625, 0.6472], ["O", 0.675, 0.1612, 0.7205], ["Hf", 0.1572, 0.7469, 0.5747], ["O", 0.5029, 0.8845, 0.8861], ["Hf", 0.5831, 0.7827, 0.7335]]}, "structure_after_r2scan": {"lattice_angstrom": [[11.347, 0.0, 0.0], [0.0, 11.347, 0.0], [0.0, 0.0, 30.179]], "sites_fractional": [["Al", 0.0248, 0.0218, 0.4693], ["Ga", 0.2226, 0.246, 0.4778], ["Al", 0.0235, 0.5403, 0.48], ["Ga", 0.2326, 0.7415, 0.4696], ["Al", 0.527, 0.0499, 0.4689], ["Ga", 0.7475, 0.2347, 0.4624], ["Al", 0.538, 0.5201, 0.4691], ["Ga", 0.7441, 0.7489, 0.4602], ["As", 0.1172, 0.3854, 0.4293], ["As", 0.369, 0.1408, 0.4269], ["As", 0.1282, 0.8796, 0.4224], ["As", 0.3788, 0.6249, 0.4278], ["As", 0.6283, 0.3749, 0.4208], ["As", 0.881, 0.1157, 0.4198], ["As", 0.6181, 0.8888, 0.4232], ["As", 0.8869, 0.6272, 0.4236], ["Al", 0.0021, 0.2544, 0.3776], ["Ga", 0.2551, 0.0052, 0.377], ["Al", 0.004, 0.7539, 0.3755], ["Ga", 0.251, 0.4988, 0.3792], ["Al", 0.498, 0.2529, 0.3761], ["Ga", 0.7509, 0.9981, 0.3743], ["Al", 0.4981, 0.7517, 0.3775], ["Ga", 0.7554, 0.5025, 0.3763], ["As", 0.1246, 0.125, 0.329], ["As", 0.3754, 0.375, 0.329], ["As", 0.1246, 0.625, 0.329], ["As", 0.3754, 0.875, 0.329], ["As", 0.6246, 0.125, 0.329], ["As", 0.8754, 0.375, 0.329], ["As", 0.6246, 0.625, 0.329], ["As", 0.8754, 0.875, 0.329], ["Al", 0.0, 0.0, 0.282], ["Ga", 0.25, 0.25, 0.282], ["Al", 0.0, 0.5, 0.282], ["Ga", 0.25, 0.75, 0.282], ["Al", 0.5, 0.0, 0.282], ["Ga", 0.75, 0.25, 0.282], ["Al", 0.5, 0.5, 0.282], ["Ga", 0.75, 0.75, 0.282], ["As", 0.1246, 0.375, 0.235], ["As", 0.3754, 0.125, 0.235], ["As", 0.1246, 0.875, 0.235], ["As", 0.3754, 0.625, 0.235], ["As", 0.6246, 0.375, 0.235], ["As", 0.8754, 0.125, 0.235], ["As", 0.6246, 0.875, 0.235], ["As", 0.8754, 0.625, 0.235], ["Al", 0.0, 0.25, 0.188], ["Ga", 0.25, 0.0, 0.188], ["Al", 0.0, 0.75, 0.188], ["Ga", 0.25, 0.5, 0.188], ["Al", 0.5, 0.25, 0.188], ["Ga", 0.75, 0.0, 0.188], ["Al", 0.5, 0.75, 0.188], ["Ga", 0.75, 0.5, 0.188], ["As", 0.1246, 0.125, 0.141], ["As", 0.3754, 0.375, 0.141], ["As", 0.1246, 0.625, 0.141], ["As", 0.3754, 0.875, 0.141], ["As", 0.6246, 0.125, 0.141], ["As", 0.8754, 0.375, 0.141], ["As", 0.6246, 0.625, 0.141], ["As", 0.8754, 0.875, 0.141], ["Al", 0.9986, 0.9993, 0.0889], ["Ga", 0.2539, 0.2419, 0.0972], ["Al", 0.0051, 0.4964, 0.0952], ["Ga", 0.2503, 0.7448, 0.0913], ["Al", 0.4998, 0.9999, 0.0961], ["Ga", 0.7504, 0.2458, 0.0924], ["Al", 0.4979, 0.5036, 0.0909], ["Ga", 0.7476, 0.7527, 0.095], ["As", 0.1217, 0.359, 0.0499], ["As", 0.3933, 0.1401, 0.0533], ["As", 0.1292, 0.8693, 0.0416], ["As", 0.3713, 0.6194, 0.0379], ["As", 0.6231, 0.3718, 0.0438], ["As", 0.8609, 0.1255, 0.037], ["As", 0.6171, 0.8708, 0.0482], ["As", 0.8818, 0.6297, 0.0502], ["Al", 0.984, 0.2726, 0.9955], ["Ga", 0.293, 0.9891, 0.0112], ["Al", 0.9887, 0.7458, 0.9958], ["Ga", 0.2592, 0.4528, 0.9987], ["Al", 0.508, 0.2766, 0.9832], ["Ga", 0.6865, 0.0237, 0.9969], ["Al", 0.4893, 0.7717, 0.9939], ["Ga", 0.7925, 0.469, 0.0115], ["Hf", 0.0764, 0.6524, 0.6942], ["O", 0.7577, 0.8029, 0.8708], ["O", 0.2406, 0.3169, 0.8692], ["O", 0.0299, 0.2443, 0.5672], ["O", 0.6473, 0.6246, 0.4797], ["Hf", 0.893, 0.5921, 0.602], ["O", 0.003, 0.647, 0.9503], ["O", 0.5794, 0.2989, 0.8136], ["Hf", 0.6636, 0.8495, 0.6429], ["O", 0.3834, 0.7378, 0.8381], ["Hf", 0.7709, 0.6565, 0.8259], ["O", 0.1605, 0.0666, 0.7729], ["Hf", 0.3403, 0.6683, 0.7786], ["O", 0.8168, 0.9472, 0.6314], ["O", 0.0972, 0.102, 0.8579], ["O", 0.7505, 0.5004, 0.7881], ["O", 0.7555, 0.4006, 0.8652], ["O", 0.2821, 0.0791, 0.9598], ["O", 0.9898, 0.4729, 0.5315], ["O", 0.1927, 0.3307, 0.622], ["Hf", 0.6477, 0.6481, 0.5482], ["O", 0.5612, 0.9365, 0.5972], ["Hf", 0.531, 0.5471, 0.67], ["Hf", 0.8756, 0.3715, 0.8181], ["O", 0.7742, 0.7748, 0.5202], ["O", 0.9116, 0.2332, 0.705], ["O", 0.4075, 0.8974, 0.9772], ["O", 0.4802, 0.0128, 0.5223], ["O", 0.4537, 0.1538, 0.7324], ["O", 0.9225, 0.7251, 0.7909], ["O", 0.5528, 0.7022, 0.9496], ["O", 0.5471, 0.1241, 0.9767], ["O", 0.6657, 0.9615, 0.941], ["O", 0.001, 0.8077, 0.7131], ["O", 0.5834, 0.5622, 0.6061], ["Hf", 0.8638, 0.8807, 0.5647], ["O", 0.4133, 0.5017, 0.81], ["O", 0.5566, 0.4002, 0.7213], ["Hf", 0.9664, 0.1423, 0.7601], ["O", 0.506, 0.7408, 0.5436], ["O", 0.7517, 0.7358, 0.5996], ["O", 0.6335, 0.1375, 0.6369], ["O", 0.8266, 0.2066, 0.7963], ["O", 0.9248, 0.6254, 0.6629], ["O", 0.0489, 0.9152, 0.5964], ["O", 0.2652, 0.8183, 0.5244], ["Hf", 0.29, 0.4819, 0.8586], ["O", 0.8957, 0.9804, 0.8911], ["O", 0.3087, 0.8319, 0.607], ["O", 0.1711, 0.7722, 0.7959], ["O", 0.7163, 0.8978, 0.7076], ["Hf", 0.5733, 0.4667, 0.7833], ["O", 0.1578, 0.4192, 0.948], ["O", 0.0346, 0.2791, 0.7919], ["O", 0.2516, 0.3179, 0.535], ["O", 0.9063, 0.848, 0.9674], ["O", 0.273, 0.2742, 0.7763], ["Hf", 0.0604, 0.9381, 0.6647], ["O", 0.0994, 0.4792, 0.7057], ["O", 0.0651, 0.1064, 0.6371], ["O", 0.9795, 0.4307, 0.613], ["O", 0.2089, 0.543, 0.7956], ["Hf", 0.24, 0.2367, 0.934], ["O", 0.7664, 0.4912, 0.569], ["O", 0.1256, 0.1196, 0.4953], ["O", 0.6224, 0.9872, 0.8094], ["O", 0.4776, 0.2394, 0.5697], ["O", 0.9063, 0.3991, 0.9736], ["Hf", 0.3274, 0.7986, 0.6717], ["Hf", 0.5343, 0.2338, 0.6808], ["Hf", 0.2638, 0.1593, 0.8305], ["O", 0.1249, 0.6461, 0.4976], ["Hf", 0.8644, 0.8608, 0.7498], ["O", 0.388, 0.5557, 0.9025], ["O", 0.5051, 0.6206, 0.7466], ["O", 0.3541, 0.1502, 0.8919], ["Hf", 0.1368, 0.3937, 0.7607], ["O", 0.978, 0.7167, 0.5703], ["O", 0.2576, 0.0739, 0.5744], ["Hf", 0.9126, 0.7976, 0.9055], ["Hf", 0.7963, 0.1151, 0.6689], ["O", 0.909, 0.6147, 0.8703], ["O", 0.5089, 0.3765, 0.6399], ["O", 0.5713, 0.1083, 0.8815], ["O", 0.9809, 0.9652, 0.5211], ["O", 0.9964, 0.4929, 0.7943], ["O", 0.3933, 0.6375, 0.6603], ["O", 0.9711, 0.3372, 0.8783], ["O", 0.6319, 0.1461, 0.491], ["Hf", 0.4379, 0.9203, 0.8244], ["Hf", 0.2712, 0.1353, 0.7215], ["O", 0.2231, 0.968, 0.6901], ["O", 0.2728, 0.9649, 0.8423], ["Hf", 0.9611, 0.1551, 0.8938], ["Hf", 0.5832, 0.1431, 0.7801], ["Hf", 0.3198, 0.2228, 0.5961], ["O", 0.5314, 0.4825, 0.5254], ["O", 0.419, 0.0935, 0.8065], ["Hf", 0.1117, 0.9258, 0.821], ["O", 0.3631, 0.1828, 0.6598], ["Hf", 0.0606, 0.6466, 0.8235], ["Hf", 0.5809, 0.392, 0.5777], ["O", 0.7821, 0.166, 0.892], ["O", 0.1347, 0.5571, 0.8761], ["Hf", 0.4584, 0.0307, 0.9292], ["O", 0.054, 0.8076, 0.8667], ["O", 0.9275, 0.0137, 0.7073], ["O", 0.699, 0.2671, 0.5656], ["O", 0.764, 0.0181, 0.5515], ["Hf", 0.0125, 0.4897, 0.9188], ["O", 0.714, 0.769, 0.7773], ["O", 0.1904, 0.5804, 0.5854], ["O", 0.4292, 0.837, 0.7644], ["O", 0.6416, 0.6882, 0.6799], ["O", 0.8614, 0.2284, 0.625], ["Hf", 0.1343, 0.4226, 0.5686], ["Hf", 0.7112, 0.9885, 0.8797], ["Hf", 0.027, 0.2775, 0.6525], ["O", 0.0527, 0.1973, 0.9495], ["Hf", 0.0856, 0.0763, 0.5637], ["Hf", 0.4985, 0.6855, 0.8887], ["O", 0.2463, 0.6988, 0.7209], ["Hf", 0.6439, 0.2781, 0.8825], ["O", 0.1382, 0.2445, 0.709], ["O", 0.3549, 0.3229, 0.9743], ["O", 0.9434, 0.9744, 0.7917], ["O", 0.494, 0.8607, 0.679], ["Hf", 0.8673, 0.3292, 0.5609], ["Hf", 0.617, 0.0998, 0.5625], ["Hf", 0.4177, 0.8781, 0.5579], ["O", 0.8549, 0.2981, 0.499], ["O", 0.5739, 0.336, 0.9357], ["O", 0.6066, 0.6115, 0.8447], ["O", 0.1385, 0.7598, 0.647], ["O", 0.6752, 0.1643, 0.7203], ["Hf", 0.157, 0.7459, 0.5742], ["O", 0.4999, 0.8853, 0.886], ["Hf", 0.5823, 0.7849, 0.7335]]}, "definitions": "The barrier for holes is the channel's valence edge less the insulator's, and that for electrons is the insulator's conduction edge less the channel's. By our own rule, the glass's valence edge passes over one filled level for every 20 anions, which in oxides usually puts it 0.2 to 0.7 eV under the highest, and with nitrogen can put it further. Its conduction edge passes over up to as many empty levels that are spread over fewer than ten atoms.", "run_times": ["r²SCAN and HSE06 on the channel's crystal in our DFT code (8 atoms): 41 s on 16 vCPUs (AMD EPYC).", "melt, quench and vibrations of the glass with PET-MAD, 6 runs (99 atoms): 858 to 1,550 s each on 4 vCPUs (AMD EPYC, Intel Xeon).", "r²SCAN relaxation of the glass in our DFT code, 6 runs (99 atoms): 121 to 575 s each on 16 vCPUs (AMD EPYC, Intel Xeon).", "levels of the glass in our DFT code, once with HSE06 and twice with dielectric-dependent PBE0, 6 runs (99 atoms): 457 to 883 s each on 16 vCPUs (AMD EPYC, Intel Xeon).", "melt and quench of the insulator on the channel with PET-MAD, 10 runs (226 atoms): 554 to 1,288 s each on 16 vCPUs (AMD EPYC, Intel Xeon).", "r²SCAN relaxation of the stack in our DFT code, 10 runs (226 atoms): 260 to 471 s each on 16 vCPUs (AMD EPYC, Intel Xeon)."]}